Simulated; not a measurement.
{"formula": "Hf2Pd3In", "space_group": "Cmmm", "property": "electric field gradients and quadrupole couplings", "method": {"name": "r²SCAN", "program": "our DFT code", "known_error": "In our tests on 74 crystals, 83 quadrupole couplings of various elements lay typically 10% from the measured ones, and within 25% four times in five, though small ones can be far off."}, "notes": ["The gradients are for atoms at rest. Vzz is the tensor's principal value of largest size. A coupling is the size of eQVzz/h, for the isotope's tabulated quadrupole moment Q (Stone, IAEA, INDC(NDS)-0833, 2021). A site's number counts its element's sites in the structure's order.", "Spin–orbit coupling is left out, which can move the gradients at and beside Hf and In. In our tests it moved some heavy elements' by next to nothing, and Bi's in Bi₂Se₃ by over half."], "caution": "Some of these results are doubtful; see the notes after them.", "structure": {"cell": {"a": 4.593, "b": 14.002, "c": 3.383}, "sites": [["Hf", "4i", 0, 0.3384, 0], ["Pd", "2c", 0.5, 0, 0.5], ["Pd", "4j", 0, 0.1842, 0.5], ["In", "2a", 0, 0, 0]], "relaxed_in": "r²SCAN", "starting_structure": "a calculated one from the Alexandria database"}, "values": {"sites": {"Hf": {"Vzz_1e21_V_per_m2": 4.81, "asymmetry": 0.8, "isotope": "177Hf", "quadrupole_coupling_size_MHz": 392, "highest_NQR_line_MHz": 78.4}, "Pd1": {"Vzz_1e21_V_per_m2": -5.04, "asymmetry": 0.95, "isotope": "105Pd", "quadrupole_coupling_size_MHz": 80.4, "highest_NQR_line_MHz": 21.4}, "Pd2": {"Vzz_1e21_V_per_m2": -6.16, "asymmetry": 0.38, "isotope": "105Pd", "quadrupole_coupling_size_MHz": 98.3, "highest_NQR_line_MHz": 28.7}, "In": {"Vzz_1e21_V_per_m2": 12.0, "asymmetry": 0.69, "Vzz_axis": "along c", "isotope": "115In", "quadrupole_coupling_size_MHz": 225, "highest_NQR_line_MHz": 36.0}}}, "ground_state": {"method": "r²SCAN", "program": "our DFT code", "energy_above_hull_meV_per_atom": 99, "magnetic_order": "none"}, "notes_on_the_results": {"notes": ["By Löwdin's projections, In's p orbital along the axis of Vzz holds 0.64 electrons, and the two across it 0.91 each on average. These counts move charge from anions to cations, so they compare only between sites with like neighbours, and to about 0.03 electron. In our tests such counts followed large changes of a gradient, but not always those of about 10%.", "The gradient at Pd1 and Pd2 is what is left of large parts that cancel. In our repeats of gradients over 0.3 × 10²¹ V/m² that passed our other checks, our DFT code's and VASP's sizes differed by over a quarter at 3 of 36 sites of Pd and 12 of 55 of Pt.", "At Hf, Pd1 and Pd2, a coarser mesh of k-points may change the gradient by up to a quarter, or by 0.04 × 10²¹ V/m² where it is small.", "Where the asymmetry is near 1, Vzz's sign and axis say little."]}, "run_times": {"this_property": ["Our DFT code, r²SCAN single point with electric field gradients (6 atoms, 3,456 k-points): 39 s on 16 vCPUs (Intel Xeon).", "Our DFT code, r²SCAN single point with electric field gradients (6 atoms, 1,800 k-points): 79 s on 4 vCPUs (Intel Xeon).", "Our DFT code, r²SCAN single point (6 atoms, 864 k-points): 54 s on 4 vCPUs (Intel Xeon).", "Together these used 19 vCPU-minutes."]}}